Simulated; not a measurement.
{"formula": "Sn3TeSe3", "space_group": "P2_1/m", "property": "electric field gradients and quadrupole couplings", "method": {"name": "r²SCAN+rVV10", "program": "dft", "known_error": "In our tests on 74 crystals, 83 quadrupole couplings of various elements lay typically 10% from the measured ones, and within 25% four times in five, though small ones can be far off."}, "notes": ["The gradients are for atoms at rest. Vzz is the tensor's principal value of largest size. A site's number counts its element's sites in the structure's order.", "Spin–orbit coupling is left out, which can move the gradients at and beside Sn and Te. In our tests it moved some heavy elements' by next to nothing, and Bi's in Bi₂Se₃ by over half."], "caution": "Some of these results are doubtful; see the notes after them.", "structure": {"cell": {"a": 8.839, "b": 4.035, "c": 11.575, "beta": 91.52}, "sites": [["Sn", "2e", 0.1183, 0.25, 0.1473], ["Sn", "2e", 0.6355, 0.25, 0.6166], ["Sn", "2e", 0.6616, 0.25, 0.1449], ["Te", "2e", 0.6238, 0.25, 0.8744], ["Se", "2e", 0.1241, 0.25, 0.8574], ["Se", "2e", 0.1546, 0.25, 0.3861], ["Se", "2e", 0.5966, 0.25, 0.3827]], "relaxed_in": "r²SCAN+rVV10", "starting_structure": "a calculated one from the Alexandria database"}, "values": {"sites": {"Sn1": {"Vzz_1e21_V_per_m2": -2.26, "asymmetry": 0.83}, "Sn2": {"Vzz_1e21_V_per_m2": 1.13, "asymmetry": 0.5}, "Sn3": {"Vzz_1e21_V_per_m2": 4.69, "asymmetry": 0.02}, "Te": {"Vzz_1e21_V_per_m2": -18.8, "asymmetry": 0.31}, "Se1": {"Vzz_1e21_V_per_m2": -24.1, "asymmetry": 0.18, "Vzz_axis": "along c"}, "Se2": {"Vzz_1e21_V_per_m2": 9.06, "asymmetry": 0.62, "Vzz_axis": "along b"}, "Se3": {"Vzz_1e21_V_per_m2": 15.6, "asymmetry": 0.32, "Vzz_axis": "along c (towards a neighbouring Sn)"}}}, "ground_state": {"method": "r²SCAN+rVV10", "program": "dft", "energy_above_hull_meV_per_atom": 78, "magnetic_order": "none"}, "notes_on_the_results": {"notes": ["By Löwdin's projections, Se1's p orbital along the axis of Vzz holds 1.72 electrons, and the two across it 1.39 each on average; Se2's p orbital along the axis of Vzz holds 1.39 electrons, and the two across it 1.52 each on average; Se3's p orbital along the axis of Vzz holds 1.36 electrons, and the two across it 1.56 each on average. These counts move charge from anions to cations, so they compare only between sites with like neighbours, and to about 0.03 electron. In our tests such counts followed large changes of a gradient, but not always those of about 10%.", "At Sn1, Sn2, Sn3 and Te, a coarser mesh of k-points may change the gradient by up to a quarter, or by 0.04 × 10²¹ V/m² where it is small.", "Where the asymmetry is near 1, Vzz's sign and axis say little."]}, "run_times": {"this_property": ["r²SCAN+rVV10 single point with electric field gradients, 2 runs (14 atoms): 23 s (216 k-points) and 35 s (440 k-points) on 16 vCPUs (AMD EPYC).", "r²SCAN+rVV10 single point (14 atoms, 216 k-points): 32 s on 16 vCPUs (AMD EPYC).", "Together these used 24 vCPU-minutes."]}}